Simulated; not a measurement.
{"formula": "BaCu6Al12", "space_group": "R-3m", "property": "Bader charges", "method": {"name": "r²SCAN, with Bader's analysis of the density", "program": "our DFT code", "known_error": "In our tests on over 100 crystals, our DFT code's and VASP's mean charges of an element differed by 0.01 e in the median, and by about 0.3 e at most, in perchlorates, where our DFT code's match a calculation with all the electrons."}, "notes": ["Sites are numbered by element in the order of the structure's list, and are given only where an element's atoms differ by 0.05 e or more.", "A Bader charge is not an oxidation state: in a salt it's usually smaller, and in an alloy it also counts how the atoms share the space.", "Our own script averages the atoms' charges, and gives any maximum of the density on a bond between two like atoms of a non-metal or metalloid to those atoms.", "Electrons between the atoms, as in an electride, count as an atom's unless the density has a maximum there."], "caution": "The crystal's structure or ground state is in some doubt; see the notes after the results.", "values": {"mean_charges_e": {"Ba": 1.33, "Cu": -2.75, "Al": 1.26}, "charges_of_unlike_sites_e": {"Al1": 1.42, "Al2": 1.11}, "mean_basin_volumes_Å3": {"Ba": 28.8, "Cu": 27.6, "Al": 11.0}}, "structure": {"cell": {"a": 11.777, "c": 8.162}, "sites": [["Ba", "3a", 0, 0, 0], ["Cu", "18h", 0.1336, 0.8664, 0.6736], ["Al", "18g", 0.3363, 0, 0.5], ["Al", "18h", 0.0896, 0.9104, 0.3677]], "relaxed_in": "r²SCAN", "starting_structure": "a calculated one from the Alexandria database"}, "ground_state": {"method": "r²SCAN", "program": "our DFT code", "energy_above_hull_meV_per_atom": 86, "magnetic_order": "none"}, "notes_on_the_results": {"notes": ["The remaining notes are on the crystal's structure and ground state.", "The crystal's relaxation moved far from the starting structure."]}, "run_times": {"this_property": ["Our DFT code, r²SCAN single point with Bader charges (19 atoms, 7×7×7 k-mesh): 15 s on 16 vCPUs (AMD EPYC)."]}}